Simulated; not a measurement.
{"formula": "LaAuIn5", "space_group": "P4/mmm", "property": "optical response and colour of a metal", "method": {"name": "r²SCAN", "program": "dft", "known_error": "In our tests on 21 metals, its reflectance near 633 nm missed the measured one by 4 percentage points in the median, but by 19 to 28 in copper, TiN and AuAl₂, and in an earlier test by 38 in VN."}, "notes": ["The spectrum is that of independent particles, without local fields or spin–orbit coupling. The free electrons' damping isn't calculated, but taken as 0.1 eV. The transitions between bands are smeared by 0.1 eV, and their lifetimes, which would smooth peaks and dips, are left out.", "A reflectance is a flat surface's at normal incidence, and the colour is that of its mirror reflection in daylight. They and ε are means over polarisations. The film is free-standing and has that mean ε, and the sunlight is AM1.5G. The sphere is far smaller than the wavelength, and a value for a range is a mean over photon energy.", "r²SCAN misplaces the f levels of La, so the transitions from or to them are unreliable.", "The lowest plasmon is taken as the first energy at which ε₁ rises through zero with an ε₂ under 2, or under 5 if that zero is sharp. The strongest peak of energy loss can lie far higher. Over 8 eV ε₁ often grazes zero, so the plasmon can be many eV wide, and another zero could have counted. Its energy hasn't been tested against measurement."], "structure": {"cell": {"a": 4.836, "c": 7.662}, "sites": [["La", "1a", 0, 0, 0], ["Au", "1b", 0, 0, 0.5], ["In", "1c", 0.5, 0.5, 0], ["In", "4i", 0, 0.5, 0.2975]], "relaxed_in": "r²SCAN", "starting_structure": "a calculated one from the Alexandria database"}, "values": {"unscreened_plasma_energy_of_free_electrons_eV": 5.2, "least_unscreened_plasma_energy_over_polarisations_eV": 4.41, "polarisation_of_plasmon_and_onset": "across c", "lowest_plasmon_eV": 11.73, "interband_onset_eV": null, "reflectance_percent": {"450 nm": 65, "550 nm": 66, "633 nm": 71, "650 nm": 71}, "permittivity_at_633_nm": {"ε1": -16, "ε2": 24}, "interband_ε2": {"0.5 eV": 93, "0.75 eV": 66, "1 eV": 37, "1.25 eV": 33, "1.5 eV": 33, "2 eV": 22, "3 eV": 11, "5 eV": 5.0}, "plasmonic_quality_−ε1/ε2_at_633_nm": 0.67, "colour_CIELAB": {"L*": 86, "a*": 3, "b*": 2, "C*": 3}, "sunlight_absorbed_by_an_opaque_piece_percent": 30, "daylight_through_a_10_nm_film_percent": 20, "width_of_hyperbolic_range_eV": 0.0, "absorption_of_a_small_sphere_in_water_um2_per_um3": {"400 to 700 nm": 14, "700 to 1350 nm": 3.7}, "mean_interband_ε2_from_800_to_2500_nm": 49}, "ground_state": {"method": "r²SCAN", "program": "dft", "energy_above_hull_meV_per_atom": 28, "magnetic_order": "none"}, "notes_on_the_results": {"notes": ["The free electrons' plasma energy is 5.20 eV (5.6 across c and 4.4 along c). The plasmon is given for light polarised across c, where the crystal conducts best. With the transitions between bands, the lowest plasmon lies at 11.73 eV, where that polarisation's ε₁ rises through zero and ε₂, with the free electrons' part, is 0.45.", "For light polarised across c, the ε₂ of the transitions between bands is already over 1 at 0.3 eV, the lowest energy that is looked at, so no onset is given. A clear window, in which it stays under 1 just above the plasmon, is looked for only where the plasmon lies under 5 eV.", "At 633 nm, depending on the polarisation, it reflects 72% across c and 70% along c, a contrast of 2 points.", "The absorption of a small sphere of it in water has no strong, clear peak between 0.5 and 5 eV, but rises to 93 μm² per μm³ by 5 eV. The sphere's plasmon needs ε₁ near −3.5 and a small ε₂."]}, "run_times": {"this_property": ["r²SCAN single point with independent-particle optics (7 atoms, 384 k-points, 192-point k-mesh for the optics, 111 bands, k·p interpolation between the k-points): 60 s on 4 vCPUs (AMD EPYC)."]}}